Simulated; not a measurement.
{"fragment": "Ir(cyclo[C(CHCH3)CHCHCHCH])", "formula": "IrC7H8", "face": "Ir(211)", "about": "Part of a network of reactions for the thermal atomic layer deposition of Ir on itself. The slab was cut from the crystal at rev-vdW-DF2's lattice (a = 3.859 Å), and is 8.5 Å thick, with its lowest 50% of atoms held. It has (111) terraces three atoms wide, between (100) steps. In rev-vdW-DF2's tests of this slab with Cl, CO and an adatom, a finer k-mesh than the energies' moved an energy of adsorption by up to 0.008 eV (0.4%), a wider cell (where the site was the same) by 0.009 eV (0.5%), and more held layers by 0.02 eV (1.2%), where the percentages are of those energies' mean size.", "method": "Plane-wave PAW DFT. rev-vdW-DF2 made the structures and vibrations, from starts that learned potentials proposed, and r²SCAN+rVV10, optB88-vdW and RPBE are single points on those structures. optB88-vdW is close kin to rev-vdW-DF2, so their agreement shows little, and RPBE has no dispersion, so it binds large fragments too weakly. A star marks what is adsorbed. Each fragment is alone in its cell on a clean face, where a film that grows is crowded and rough. Energies are electronic, with no zero-point energy unless they say so. The slab is Ir72, with its lowest 36 atoms held, in a cell of 1.09 nm² by 25 Å, with a dipole correction. Its k-mesh is 2×2 shifted for structures and 3×3 shifted for energies, which are extrapolated from a Gaussian smearing of 0.2 eV. Each energy had a search for lower electronic states. rev-vdW-DF2's also tested for a magnet, and the other methods have spin only where it found one. Free molecules and solids were relaxed in rev-vdW-DF2 too, in cells and meshes of their own, and each method has one cutoff for them and the slab. Atoms count as bonded within 1.22 times the sum of their covalent radii plus 0.1 Å, and hollows of different stacking aren't told apart. Wavenumbers are with the slab held still, so by the reduced mass the stretch of a bond to one of its atoms is too low, by up to about half where that atom is much the lighter.", "search": "The learned potential PET-MAD relaxed 112 starts, which were made by docking it at random sites. It then tried 96 changes to the lowest. Another learned potential relaxed 144 more starts. DFT relaxed 4 of the proposed structures.", "known_errors": ["Against 9 binding energies of H, O and small molecules on Ru, Rh and Ir, derived from measurements, the mean absolute error was 0.33 eV (29% of the mean size) in rev-vdW-DF2, 0.49 (43%) in r²SCAN+rVV10, 0.33 (29%) in optB88-vdW and 0.29 (25%) in RPBE. In rev-vdW-DF2, all of them were too strong. RPBE's error is mostly that of NH₃ and two alkanes, which it binds too weakly or not at all. In rev-vdW-DF2, 7 differences between them of over 0.2 eV (0.61 on average) were 25% off, and 100% had the right sign. So rev-vdW-DF2 missed our pass mark (0.2 eV and 25%, with differences under 50% off and 85% right in sign). Trends between faces are barely tested. No measured case had a halogen, a precursor or a large ligand, or was on Mo or a compound.", "In all 26 whole reactions that were checked against tabulated enthalpies (of metal halides, carbonyls and RuO₄), all four methods put the way from the gaseous precursor to the film too far uphill, by a mean 1.6 to 1.9 eV a molecule (47% to 57% of the mean size). Their spread doesn't show this error, and how it's shared among the steps is unknown.", "A random 75 early fragments were searched again, about three times as hard and from another seed. In rev-vdW-DF2 that found a state over 0.1 eV lower (3% of a mean formation energy) in 6 of them, by at most 0.8 eV. The larger ones among them had had about 50 to 65 starts on PET-MAD, where later ones have 112."], "first_starts_that_became_something_else_on_PET-MAD": {"Ir(cyclo[C(CHCH3)CHCCHCH])* + H*": 3, "Ir(CH3CHCCHCHCHCH)*": 2, "Ir(cyclo[C(CCH3)CHCHCHCH])* + H*": 1, "Ir(cyclo[C(CHCH3)CCHCHCH])* + H*": 1}, "formation_energy_eV": {"reaction": "Ir(solid) + 7 CH4(g) → Ir(cyclo[C(CHCH3)CHCHCHCH])* + 10 H2(g)", "rev-vdW-DF2": 4.42, "r²SCAN+rVV10": 4.9, "optB88-vdW": 4.55, "RPBE": 6.85, "range": "2.43 eV, 47% of their mean size (0.48 eV without RPBE)", "signs": "agree"}, "in_rev-vdW-DF2": {"bonded": "Ir to 5 Ir; C to 1 Ir (×5)", "bonds_to_the_slab_Å": {"Ir1–Ir(s)": [2.56, 2.56, 2.59, 2.59, 2.68], "C8–Ir(s)": [2.29], "C9–Ir(s)": [2.15], "C11–Ir(s)": [2.2], "C13–Ir(s)": [2.21], "C15–Ir(s)": [2.14]}, "own_bonds_Å": {"Ir1–C6": 2.07, "C2–C6": 1.53, "C6–C8": 1.5, "C8–C9": 1.5, "C9–C11": 1.44, "C11–C13": 1.47, "C8–C15": 1.5, "C13–C15": 1.44}, "bader_charge_e": -0.12, "bader_charges_e": {"Ir1": 0.09, "C2": 0.02, "C6": -0.11, "C8": -0.06, "C9": -0.1, "C11": -0.09, "C13": -0.08, "C15": -0.1}, "work_function_eV": {"clean": 5.53, "with_it": 4.43}, "d_band_centre_of_the_bonded_atoms_when_clean_eV": -2.05, "largest_move_of_a_slab_atom_Å": 0.23, "wavenumbers_cm-1": "77 109 121 136 147 174 200 227 261 311 351 431 448 510 596 613 646 746 767 798 810 856 873 886 942 964 982 1026 1040 1041 1116 1161 1222 1275 1296 1327 1344 1350 1429 1438 2896 2903 2979 3018 3077 3093 3099 3108", "poses_and_their_eV_above_it_on_the_structures_mesh": [["Ir to 5 Ir; C to 1 Ir (×5)", 0.0], ["Ir to 5 Ir; C to 1 Ir (×3)", 0.24]], "structure_Å": "Ir1 0.00 0.00 0.75; C2 1.54 -0.06 3.23; H3 0.82 -0.79 3.61; H4 2.32 -0.61 2.68; H5 2.02 0.42 4.10; C6 0.86 0.99 2.36; H7 -0.02 1.43 2.85; C8 1.73 2.06 1.77; C9 1.35 3.51 1.94; H10 0.37 3.79 2.32; C11 2.55 4.30 2.12; H12 2.57 5.29 2.58; C13 3.70 3.39 2.12; H14 4.66 3.66 2.57; C15 3.22 2.04 1.94; H16 3.74 1.17 2.33; Ir(s) -0.94 1.07 -1.38; Ir(s) 1.24 -0.72 -1.38; Ir(s) 1.51 1.83 -0.50; Ir(s) -2.38 -0.74 0.04; Ir(s) -0.25 -2.48 0.04; Ir(s) 1.81 4.44 0.06; Ir(s) 4.00 2.67 0.05"}, "notes_on_the_results": {"doubts": ["It has a ring that lies on the slab, and holds its Ir by only one carbon, so it's well on the way to splitting."]}, "run_times": ["a search for a fragment's poses with the learned potential PET-MAD (88 atoms): 1,025 s on 16 vCPUs (Intel Xeon).", "relaxations with a learned potential, and not DFT (88 atoms): 25 s on one shared H100.", "rev-vdW-DF2 relaxation of a slab, 5 runs (72 to 88 atoms): 37 to 334 s each on 16 vCPUs (AMD EPYC, Intel Xeon).", "rev-vdW-DF2 single point on a slab, with a search for lower electronic states, 3 runs (72 to 88 atoms): 23 to 499 s each on 16 vCPUs (AMD EPYC).", "r²SCAN+rVV10 single point on a slab, with a search for lower electronic states, 2 runs (72 to 88 atoms): 120 to 532 s each on 16 vCPUs (AMD EPYC, Intel Xeon).", "optB88-vdW single point on a slab, with a search for lower electronic states, 2 runs (72 to 88 atoms): 48 to 83 s each on 16 vCPUs (AMD EPYC).", "RPBE single point on a slab, with a search for lower electronic states, 2 runs (72 to 88 atoms): 37 to 157 s each on 16 vCPUs (AMD EPYC, Intel Xeon).", "rev-vdW-DF2 force constants of an adsorbate by finite differences in the DFT code, 3 runs (88 atoms): 644 to 1,912 s each on 16 vCPUs (AMD EPYC, Intel Xeon)."]}